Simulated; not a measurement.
{"formula": "LaSeF", "space_group": "P6_3/mmc", "property": "shifts of the vibrations at Γ with pressure", "method": {"name": "harmonic modes at Γ, from force constants by perturbation theory in r²SCAN, in cells with 2% less and more volume, with the shape and atoms relaxed", "program": "The DFT code, with our own scripts for the modes and their slopes", "known_error": "In our tests on 14 insulators without moments, half of 62 measured slopes, all under 10 cm⁻¹ per GPa, were met within 0.4, and nine in ten within 1.1."}, "notes": ["A Grüneisen parameter is −d ln ν/d ln V, and a slope is that times the frequency over the bulk modulus, both at zero pressure and 0 K.", "In our tests, two codes' Grüneisen parameters differed by up to 0.15 for lines above 170 cm⁻¹, and mostly by up to 0.4 for those from 90 to 150, and none under 90 was compared. For a line near 90 cm⁻¹ that pressure softens fast, they were −5.9 and −4.4.", "Polar modes are taken at their transverse frequencies.", "The remaining notes are on the crystal's structure and ground state.", "The gap in r²SCAN is typically 20 to 30% too narrow, by our tests."], "caution": "The crystal's structure or ground state is in some doubt; see the notes after the results.", "values": {"highest_mode_slope_cm-1_per_GPa": 7.2, "highest_mode_gruneisen_parameter": 2.0, "least_gruneisen_parameter_of_modes_from_50_cm-1": 0.23, "modes": [{"frequency_cm-1": 78, "symmetry": "E2g", "allowed_in": "Raman", "gruneisen_parameter": 2.5, "slope_cm-1_per_GPa": 2.4, "kinetic_energy_and_motion": "La 94%"}, {"frequency_cm-1": 110, "symmetry": "E2u", "allowed_in": "neither Raman nor infrared", "gruneisen_parameter": 2.4, "slope_cm-1_per_GPa": 3.2, "kinetic_energy_and_motion": "Se 100%"}, {"frequency_cm-1": 121, "symmetry": "A2u", "allowed_in": "infrared", "gruneisen_parameter": 2.9, "slope_cm-1_per_GPa": 4.2, "kinetic_energy_and_motion": "Se 48%, La 41%"}, {"frequency_cm-1": 122, "symmetry": "E1u", "allowed_in": "infrared", "gruneisen_parameter": 2.9, "slope_cm-1_per_GPa": 4.2, "kinetic_energy_and_motion": "Se 64%, La 36%"}, {"frequency_cm-1": 134, "symmetry": "B1g", "allowed_in": "neither Raman nor infrared", "gruneisen_parameter": 1.3, "slope_cm-1_per_GPa": 2.1, "kinetic_energy_and_motion": "La 82%, F 18%"}, {"frequency_cm-1": 177, "symmetry": "B2u", "allowed_in": "neither Raman nor infrared", "gruneisen_parameter": 1.37, "slope_cm-1_per_GPa": 2.9, "kinetic_energy_and_motion": "Se 100%"}, {"frequency_cm-1": 218, "symmetry": "A2u", "allowed_in": "infrared", "gruneisen_parameter": 0.33, "slope_cm-1_per_GPa": 0.8, "kinetic_energy_and_motion": "F 81%, Se 19%"}, {"frequency_cm-1": 248, "symmetry": "B1g", "allowed_in": "neither Raman nor infrared", "gruneisen_parameter": 0.23, "slope_cm-1_per_GPa": 0.7, "kinetic_energy_and_motion": "F 82%, La 18%"}, {"frequency_cm-1": 292, "symmetry": "E1u", "allowed_in": "infrared", "gruneisen_parameter": 2.03, "slope_cm-1_per_GPa": 7.2, "kinetic_energy_and_motion": "F 92%; stretches La–F"}, {"frequency_cm-1": 300, "symmetry": "E2g", "allowed_in": "Raman", "gruneisen_parameter": 2.0, "slope_cm-1_per_GPa": 7.2, "kinetic_energy_and_motion": "F 94%; stretches La–F"}], "bulk_modulus_GPa": 83, "percent_change_of_axes_for_1_percent_of_volume": {"a": 0.25, "c": 0.5}}, "structure": {"cell": {"a": 4.223, "c": 8.247}, "sites": [["La", "2c", "1/3", "2/3", 0.25], ["Se", "2a", 0, 0, 0], ["F", "2d", "1/3", "2/3", 0.75]], "relaxed_in": "r²SCAN", "starting_structure": "a calculated one from the Materials Project"}, "ground_state": {"method": "r²SCAN", "program": "dft", "energy_above_hull_meV_per_atom": 0, "magnetic_order": "none"}, "notes_on_the_results": {"notes": ["A separate calculation of its harmonic spectrum, by frozen waves, found no imaginary mode at its own wavevectors.", "The remaining notes are on the crystal's structure and ground state.", "Only estimates put some other structures of this formula higher, so one may still be lower. They rest partly on a stored DFT result in the DFT code's r²SCAN+D4, shifted by a fit to the scale of the DFT code's r²SCAN, and partly on structures that a learned potential relaxed, and DFT didn't."]}, "run_times": {"this_property": ["r²SCAN relaxation in a fixed cell, 5 runs (6 atoms, 405 k-points, 1 step): 7 to 9 s each on 4 vCPUs (AMD EPYC), summing to 39 s.", "r²SCAN DFPT Γ-point phonons with their ground state, 3 runs (6 atoms, 196 k-points): 15 to 16 s each on 16 vCPUs (AMD EPYC), summing to 47 s.", "Together these used 15 vCPU-minutes."]}}